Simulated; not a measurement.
{"formula": "Co2PaO4", "space_group": "Imma", "property": "band gap", "method": {"name": "HSE06, without phonons or spin–orbit coupling, but for the values that name the coupling", "program": "dft", "known_error": "In our tests on 44 magnetic insulators of 3d metals, HSE06 missed the measured gap, mostly an edge of absorption, by 0.7 eV on average, and was usually too wide."}, "notes": ["That is with the moments along c, and is only an estimate, since a magnet's band edges may be other states in the two methods.", "Coordinates of k are in the reciprocal axes of the conventional cell.", "The remaining notes are on the crystal's structure and ground state.", "Few compounds of Pa have been made, so a missing competing phase is likelier than usual.", "r²SCAN+U can choose the wrong magnetic order, or give one to a crystal that really has none.", "With a U, an order of the d orbitals can distort a crystal far more than it really does."], "caution": "The crystal's structure or ground state is in some doubt; see the notes after the results.", "values": {"band_gap_eV": 1.47, "gap_type": "direct", "valence_top_at": "zone-boundary point k = (0, 1, 0)", "conduction_bottom_at": "zone-boundary point k = (0, 1, 0)", "least_direct_gap_eV": 1.47, "band_gap_with_spin_orbit_eV": 1.42, "sizes_of_the_largest_moments_within_atomic_spheres_μB": {"Co": 2.59}}, "structure": {"cell": {"a": 6.885, "b": 6.885, "c": 6.707}, "sites": [["Co", "4a", 0, 0, 0], ["Co", "4c", 0.25, 0.25, 0.25], ["Pa", "4e", 0, 0.25, 0.6377], ["O", "8h", 0, 0.0652, 0.3115], ["O", "8i", 0.1931, 0.25, 0.9445]], "relaxed_in": "r²SCAN+U (U = 2.3 eV on Co)", "starting_structure": "a calculated one from the Alexandria database"}, "ground_state": {"method": "r²SCAN+U", "program": "dft", "energy_above_hull_meV_per_atom": 131, "band_gap_eV": 0.87, "band_gap_with_spin_orbit_eV": 0.83, "magnetic_order": "ferromagnetic"}, "notes_on_the_results": {"notes": ["Both edges belong to the minority spin.", "The conduction bands are as low at a point near k = (0, 0.67, 0), to within 0.01 eV.", "The gap with spin–orbit coupling is HSE06's, less the 0.05 eV that the coupling takes from the gap in r²SCAN+U on this structure.", "The remaining notes are on the crystal's structure and ground state.", "The crystal's relaxation began in space group I4_1/amd with 14 atoms in the primitive cell, and didn't keep that symmetry.", "The lowest calculated mixture of competing phases rests on the fitted energy of Co, with which that metal's compounds are usually off by 0.1 eV for each of its atoms, and seldom by over 0.3. Alloys and other metal-rich compounds of Co are left out in r²SCAN+U, and one of them might lower the mixture."]}, "run_times": {"this_property": ["HSE06 single point with band energies (14 atoms, 45 k-points, bands at 6 k-points, spin-polarised): 1.7 min on 16 vCPUs (AMD EPYC)."]}}